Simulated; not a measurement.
{"defect": "Ge in place of Si", "place": "0.5 Å into the amorphous Si₃N₄ from interface 1, Si₃N₄ under SiO₂", "stack": "SiO₂ on Si₃N₄", "series": ["Ge on the Si site of amorphous SiO₂ in a stack of SiO₂ on Si₃N₄, by its depth at interface 1, Si₃N₄ under SiO₂"], "model": "The clean cell has 264 atoms and is 11.3 × 11.3 Å in the plane. It repeats 14 Å of amorphous Si₃N₄ and 12 Å of amorphous SiO₂, with no vacuum. The two glasses are one small, fully bonded network, of about 2.8 g/cm³ in the nitride and 2.3 in the oxide. 7% of the nitride's atoms are H, which its band edges and permittivity leave out. The cell is one of 48 networks that were annealed by switching bonds under a model of springs, with 11 H atoms on chosen sorts of site. The learned potential PET-MAD relaxed the lowest, and r²SCAN chose among eight for a low energy, a clean gap and a usual density. The cell was aged until 47 anneals and pushes with PET-MAD proposed nothing that r²SCAN put 0.01 eV lower. r²SCAN then relaxed its atoms and its period. A real interface has many local structures, and this is only one.", "method": "Plane-wave PAW DFT in our DFT code, with waves that fade out about a cutoff of 510 eV and end at 561, the one k-point (¼, ¼, ¼) and 0.01 eV of Gaussian smearing. The meta-GGA r²SCAN and the screened hybrid HSE06 each relaxed all the atoms, at a fixed lattice. The learned potential PET-MAD, which knows no charge, relaxed 48 starts near this site and proposed 12 forms. Rough neutral single points, and then the relaxed states' orbitals, suggested which charges could be stable with the Fermi level between about -1.6 and 5.1 eV on HSE06's scale below. No charge past ±4 was tried, nor past ±2 in a cell that differs from the clean one only by an O atom or an added H. r²SCAN relaxed the likeliest forms, and some that were built by rule, with the charge 0, −1 or −2. In each charge that it held, it also relaxed any new form among the lowest two that another learned potential found from those forms and 32 or more distortions. That search had two rounds, whose starts and forms are counted together, repeats included. The second had more and other distortions, and handed up to twice as many forms to r²SCAN. HSE06 relaxed the lowest of them and further starts, with the charge 0, −1 or −2. Each charge's lowest state was then solved again, in every functional, with a free spin and a search for lower electronic states. A charge counts only if it stays at the defect. Its periodic images are removed by this study's own solution of Komsa and Pasquarello's model, with a Gaussian charge and a fitted dipole between layers of calculated permittivity, lined up at the far atoms. As a check, HSE06 relaxed each state again in a cell of twice the area, without that search. A layer's band edges are calculated apart, in the same functional on a k-mesh, and lined up by the potential at its inner atoms. They are the bulk material's, and lack a thin layer's confinement, though a monolayer's are those of the lone sheet. A crystal's have r²SCAN's shift from spin–orbit coupling, which nothing else has, and a glass's lie in the tails of its bands. No energy has vibrations or temperature.", "known_errors": "Against 10 measured levels of dangling bonds at Si and SiC under SiO₂, HSE06 was 0.58 eV off on average (28% of the gap). That failed our check, as it did no better between like cases than predicting no change. On Si its +1/0 levels were on average 0.31 eV too low (28%), and its 0/−1 levels 0.13 eV too high (12%). On SiC those of a C adatom over a second-layer C, which may not be the measured centre, were 2.01 eV too high (62%). Against 46 measured levels of main-group defects in bulk crystals, placed in the middle of such stacks' channels, HSE06 gave a value for 43, and was 0.13 eV off on average (7% of the gap). That missed our marks, but beat predicting no change between like cases. Against 24 measured levels of transition metals placed likewise, HSE06 was 0.18 eV off on average (13% of the gap). That passed our check. Against 9 measured levels in insulators, which are less surely assigned, HSE06 gave a value for 7, and was 0.54 eV off on average (8% of the insulator's calculated gap), mostly too low. That missed our marks, but beat predicting no change between like cases. Against 36 measured valence offsets at insulators, HSE06 was 0.73 eV off on average (36% of their size), mostly too low. That missed our marks, but beat predicting no change between like cases. HSE06's isotropic hyperfine couplings were a median of 22% from 9 measured ones. That missed our marks, but beat predicting no change between like cases. This stack's HSE06 barrier for holes from amorphous Si₃N₄ into amorphous SiO₂, as a mean over its interfaces, is 0.28 eV (11%) under one laboratory's measurement. At the nitride's K centre (a dangling bond on Si with three N behind it), HSE06 had the neutral's spin on that Si, as measured, at 6 of 6 sites, and the measured negative U at 2 of 6 sites (with no value at 1). The mean of its two levels was 1.22 eV too low (27% of the gap). This is no independent check. A 4×4 k-mesh moved r²SCAN's formation energies of seven defects by up to 0.03 eV (about 1%) in a stack on Si that is 12 Å wide, and a Si vacancy's by 0.18 eV (about 5%) in one of 11 Å. The search for forms had one round unless the method says two, and it can miss a lower one, above all in a glass. After one round, a harder search put some charge over 0.1 eV lower in r²SCAN in 18 of 70 random defects, by 0.55 eV on average (19% of those formation energies) and up to 1.3. After two, a third round did so in 8 of 50 others, by 0.47 eV on average (23% of those formation energies) and up to 1.0. A state with fewer than two unpaired electrons had our DFT code's light search for lower electronic states, and its standard one lowered none of 180 such states. In 139 defects, VASP's r²SCAN levels on the same structures differed by 0.02 eV on average (0.8% of the first layer's HSE06 gap).", "notes": ["In charge −2 the atoms ended in different forms in HSE06 and r²SCAN, so part of their difference is one of structure.", "A level within about 1 eV of an edge of amorphous Si₃N₄ may be that of a carrier which the glass traps by itself, beside the defect."], "conventions": "Edges, levels and orbitals count from each functional's own valence edge of amorphous Si₃N₄, where that layer comes nearest to the defect. A formation energy has the Fermi level there, and exchanges atoms with Ge and Si. A solid element has its r²SCAN structure, a dense k-mesh, and no spin unless it's Cr, Mn, Fe, Co or Ni. Atoms keep their numbers in the clean stack. The near atoms' places count from the defect's centre, with z across the layers. Each is at its periodic image nearest that, so a bond may cross the cell's edge. An IAO charge is an atom's charge in our DFT code's intrinsic atomic orbitals. A distortion includes any shift of whole layers against each other, which so small a cell can exaggerate.", "the_site_in_the_clean_stack_in_HSE06": {"atoms": [{"atom": "Si169", "bonds_angstrom": ["O 1.602", "O 1.646", "O 1.658", "N 1.767"], "bond_angles_degrees": [100.0, 103.6, 105.7, 115.1, 116.0, 116.5], "iao_charge": 1.76}]}, "band_edges_eV": {"HSE06": {"amorphous Si₃N₄": {"valence": 0.0, "conduction": 4.44}, "amorphous SiO₂": {"valence": -2.42, "conduction": 5.05}}, "HISS": {"amorphous Si₃N₄": {"valence": 0.0, "conduction": 5.27}, "amorphous SiO₂": {"valence": -2.64, "conduction": 5.9}}, "TASK": {"amorphous Si₃N₄": {"valence": 0.0, "conduction": 4.51}, "amorphous SiO₂": {"valence": -2.35, "conduction": 6.15}}, "r²SCAN": {"amorphous Si₃N₄": {"valence": 0.0, "conduction": 3.55}, "amorphous SiO₂": {"valence": -2.19, "conduction": 4.17}}}, "lowest held charges as the Fermi level rises through the gap of amorphous Si₃N₄": {"HSE06": ["0", "−2"], "HISS": ["0", "−2"], "TASK": ["0", "−2"], "r²SCAN": ["0", "−2"]}, "charge_transition_levels": [{"charges": "0/−1", "eV": {"HSE06": 3.68, "HISS": 4.44, "TASK": 3.19, "r²SCAN": 2.91}, "against amorphous Si₃N₄": {"in the gap": ["HSE06", "HISS", "TASK", "r²SCAN"]}, "in_HSE06": {"both_charges_can_be_the_lowest": false, "mass_weighted_distortion_angstrom_root_u": 4.8, "from the edges of amorphous Si₃N₄, eV": {"over_valence": 3.68, "under_conduction": 0.76}, "from the edges of amorphous SiO₂, eV": {"over_valence": 6.1, "under_conduction": 1.37}, "at the fixed atoms of charge −1": {"vertical_level_eV": 1.62, "relaxation_energy_eV": 2.06}, "eV in a cell of twice the area": 3.67}}, {"charges": "0/−2", "eV": {"HSE06": 3.38, "HISS": 3.99, "TASK": 2.97, "r²SCAN": 2.68}, "against amorphous Si₃N₄": {"in the gap": ["HSE06", "HISS", "TASK", "r²SCAN"]}, "in_HSE06": {"both_charges_can_be_the_lowest": true, "mass_weighted_distortion_angstrom_root_u": 15.4, "note": "The two charges differ in their bonds, so the distortion and any relaxation energy include that rebonding, which may have a barrier.", "from the edges of amorphous Si₃N₄, eV": {"over_valence": 3.38, "under_conduction": 1.07}, "from the edges of amorphous SiO₂, eV": {"over_valence": 5.8, "under_conduction": 1.67}, "eV in a cell of twice the area": 3.37}}, {"charges": "−1/−2", "eV": {"HSE06": 3.07, "HISS": 3.54, "TASK": 2.76, "r²SCAN": 2.45}, "against amorphous Si₃N₄": {"in the gap": ["HSE06", "HISS", "TASK", "r²SCAN"]}, "in_HSE06": {"both_charges_can_be_the_lowest": false, "mass_weighted_distortion_angstrom_root_u": 14.5, "note": "The two charges differ in their bonds, so the distortion and any relaxation energy include that rebonding, which may have a barrier.", "from the edges of amorphous Si₃N₄, eV": {"over_valence": 3.07, "under_conduction": 1.37}, "from the edges of amorphous SiO₂, eV": {"over_valence": 5.49, "under_conduction": 1.98}, "at the fixed atoms of charge −1": {"vertical_level_eV": 4.61}, "at the fixed atoms of charge −2": {"vertical_level_eV": 0.74, "relaxation_energy_eV": 2.34}, "eV in a cell of twice the area": 3.07}}], "U = E(q+1) + E(q−1) − 2E(q), in eV, by q": {"−1": {"HSE06": -0.61, "HISS": -0.9, "TASK": -0.44, "r²SCAN": -0.46}}, "charge_states": [{"charge": "0", "formation_energy_eV": {"HSE06": 3.07, "HISS": 3.24, "r²SCAN": 3.16}, "in_HSE06": {"net_spin_moment_mu_B": 0, "atoms": [{"atom": "Ge265", "bonds_angstrom": {"O210": 1.71, "O213": 1.778, "O248": 1.78, "N15": 1.851}, "bond_angles_degrees": [97.8, 99.7, 103.8, 117.3, 118.3, 119.8], "iao_charge": 1.63}], "new_bonds_angstrom": {"N15–Ge265": 1.85, "O210–Ge265": 1.71, "O213–Ge265": 1.78, "O248–Ge265": 1.78}, "largest_move_of_a_host_atom_angstrom": {"within 5 Å": 0.19, "beyond": 0.09}, "included_correction_for_periodic_images_eV": 0.0, "near_atoms_angstrom": {"Ge265": [0.0, 0.0, 0.0], "O210": [0.93, -1.36, 0.46], "O213": [1.22, 1.21, -0.44], "O248": [-0.93, 0.25, 1.5], "N15": [-0.88, -0.08, -1.63], "Si176": [1.55, 2.41, 0.59], "Si161": [-1.6, 1.47, -1.96], "O264": [-2.27, 1.84, -0.52], "O199": [1.71, 1.59, 1.99], "Si181": [-2.29, -0.28, 2.21], "Si148": [2.04, -2.46, 0.73], "Si127": [-0.97, -1.28, -2.89], "O235": [-3.3, -0.51, 0.94], "N69": [0.17, 3.47, 0.45], "N68": [-0.66, 2.93, -2.26], "O255": [-1.24, -3.77, 0.26], "H79": [0.76, 1.42, -3.67]}}, "change of HSE06's formation energy in a cell of twice the area, eV": 0.0}, {"charge": "−1", "formation_energy_eV": {"HSE06": 6.75, "HISS": 7.68, "r²SCAN": 6.07}, "in_HSE06": {"net_spin_moment_mu_B": 1, "atoms": [{"atom": "Ge265", "bonds_angstrom": {"O210": 1.762, "O248": 1.979, "N15": 2.016, "O213": 2.053}, "bond_angles_degrees": [93.5, 94.9, 97.6, 105.0, 122.1, 136.9], "iao_charge": 1.19}], "new_bonds_angstrom": {"N15–Ge265": 2.02, "O210–Ge265": 1.76, "O213–Ge265": 2.05, "O248–Ge265": 1.98}, "largest_move_of_a_host_atom_angstrom": {"within 5 Å": 0.69, "beyond": 0.19}, "hirshfeld_spins": {"Ge265": 0.39, "O213": 0.18, "O248": 0.13, "N15": 0.1}, "hyperfine_couplings_MHz": [{"atom": "Ge265", "isotope": "Ge-73", "isotropic": -1020.1, "principal_values": [-1041.3, -1010.8, -1008.1]}, {"atom": "O248", "isotope": "O-17", "isotropic": -203.2, "principal_values": [-242.7, -183.6, -183.3]}, {"atom": "O213", "isotope": "O-17", "isotropic": -85.0, "principal_values": [-148.6, -53.4, -53.0]}, {"atom": "N15", "isotope": "N-14", "isotropic": 68.0, "principal_values": [63.5, 63.5, 77.1]}], "localised_orbitals": [{"eV": 2.37, "spin": "up", "filling": 1.0, "share_on_the_near_atoms": 0.94, "largest_shares": {"Ge265": 0.38, "O213": 0.17, "O248": 0.14, "N15": 0.1}}, {"eV": 4.42, "spin": "down", "filling": 0.0, "share_on_the_near_atoms": 0.83, "largest_shares": {"Ge265": 0.33, "O213": 0.14, "O248": 0.11, "N15": 0.09}}], "included_correction_for_periodic_images_eV": 0.18, "near_atoms_angstrom": {"Ge265": [0.09, 0.23, 0.07], "O210": [1.0, -1.25, 0.36], "N15": [-0.84, -0.05, -1.7], "O248": [-0.87, 0.12, 1.8], "O213": [1.63, 1.34, -0.71], "Si161": [-1.59, 1.46, -1.97], "O264": [-2.29, 1.84, -0.54], "Si176": [1.71, 2.44, 0.43], "O199": [1.78, 1.6, 1.85], "Si148": [2.02, -2.39, 0.71], "Si181": [-2.28, -0.34, 2.33], "Si127": [-0.95, -1.24, -2.9], "O235": [-3.28, -0.52, 1.02], "N69": [0.25, 3.47, 0.38], "N68": [-0.68, 2.95, -2.28], "O255": [-1.24, -3.77, 0.28], "H79": [0.75, 1.43, -3.66]}}, "change of HSE06's formation energy in a cell of twice the area, eV": -0.01, "higher_forms_without_the_electronic_search": {"r²SCAN": [{"eV_higher": 0.06, "net_spin_moment_mu_B": 1, "new_bonds_angstrom": {"N15–Ge265": 2.17, "O210–Ge265": 1.81, "O213–Ge265": 1.86, "O248–Ge265": 1.9}}]}}, {"charge": "−2", "formation_energy_eV": {"HSE06": 9.82, "HISS": 11.22, "r²SCAN": 8.52}, "in_HSE06": {"net_spin_moment_mu_B": 0, "atoms": [{"atom": "Ge265", "bonds_angstrom": {"O210": 1.768, "O248": 1.798, "N15": 1.954, "Si176": 2.345}, "bond_angles_degrees": [99.2, 105.6, 109.4, 113.2, 114.2, 114.9], "iao_charge": 1.06}, {"atom": "Si176", "bonds_angstrom": {"O213": 1.545, "O199": 1.628, "N69": 1.8, "Ge265": 2.345}, "bond_angles_degrees": [86.1, 103.3, 107.9, 110.5, 115.7, 127.0], "iao_charge": 1.39, "iao_charge_in_the_clean_stack": 1.74}, {"atom": "O209", "bonds_angstrom": {"Si110": 1.581, "Si159": 1.762}, "bond_angles_degrees": [133.4], "iao_charge": -0.94, "iao_charge_in_the_clean_stack": -0.9}], "new_bonds_angstrom": {"N15–Ge265": 1.95, "Si159–O209": 1.76, "Si176–Ge265": 2.35, "O210–Ge265": 1.77, "O248–Ge265": 1.8}, "broken_bonds_angstrom": {"Si176–O209": 3.02}, "largest_move_of_a_host_atom_angstrom": {"within 5 Å": 1.72, "beyond": 0.79}, "localised_orbitals": [{"eV": 1.43, "spin": "both", "filling": 1.0, "share_on_the_near_atoms": 0.92, "largest_shares": {"O213": 0.4, "Ge265": 0.19, "Si176": 0.08, "O199": 0.06}}], "included_correction_for_periodic_images_eV": 0.67, "near_atoms_angstrom": {"Ge265": [-0.06, 0.07, 0.03], "O210": [0.85, -1.42, 0.27], "O248": [-1.12, -0.01, 1.48], "N15": [-1.0, -0.15, -1.66], "Si176": [1.24, 2.02, -0.05], "O199": [1.86, 1.53, 1.38], "Si161": [-1.69, 1.39, -1.97], "O264": [-2.36, 1.79, -0.53], "O213": [1.99, 2.12, -1.4], "Si148": [1.96, -2.48, 0.67], "N69": [0.06, 3.33, 0.29], "Si127": [-1.03, -1.32, -2.9], "Si181": [-2.47, -0.23, 2.27], "N68": [-0.82, 2.88, -2.33], "O235": [-3.72, -0.33, 1.2], "H79": [0.85, 1.49, -3.62], "O255": [-1.13, -3.88, 0.09], "Si159": [2.37, 2.39, 2.73], "O209": [3.49, 3.17, 1.61], "Si110": [4.22, 4.57, 1.61]}}, "change of HSE06's formation energy in a cell of twice the area, eV": -0.02, "higher_forms_without_the_electronic_search": {"r²SCAN": [{"eV_higher": 0.04, "net_spin_moment_mu_B": 0, "new_bonds_angstrom": {"N15–Ge265": 1.98, "Si159–O209": 1.76, "Si176–Ge265": 2.33, "O210–Ge265": 1.77, "O248–Ge265": 1.82}, "broken_bonds_angstrom": {"Si176–O209": 3.02}}, {"eV_higher": 0.12, "net_spin_moment_mu_B": 0, "new_bonds_angstrom": {"N15–Ge265": 2.13, "O210–Ge265": 1.84, "O248–Ge265": 1.93}}]}}], "to_add_to_HSE06's_formation_energies_eV": {"with Si from amorphous Si₃N₄ that is in equilibrium with the element N": -2.1}, "agreement_of_the_functionals": {"formation_energies_of_one_sign": "3 of 3"}, "run_times": ["r²SCAN relaxation in our DFT code (264 atoms): 37 s on 16 vCPUs (AMD EPYC).", "search of the defect's forms with the learned potential PET-MAD, 2 runs (264 atoms): 194 to 278 s each on 16 vCPUs (Intel Xeon).", "r²SCAN single point with a search for lower states in our DFT code (264 atoms): 89 s on 16 vCPUs (AMD EPYC).", "r²SCAN rough single points on the proposed forms in our DFT code, 2 runs (264 atoms): 51 to 100 s each on 16 vCPUs (AMD EPYC 9755, Intel Xeon 6975P-C).", "r²SCAN relaxation in our DFT code, 17 runs (264 atoms): 11 to 25 s each on one H100.", "relaxations with a learned potential, and not DFT, 6 runs (264 atoms): 7 to 17 s each on one shared H100.", "r²SCAN single point with a search for lower states in our DFT code, 3 runs (264 atoms): 11 to 15 s each on one H100.", "HSE06 relaxation in our DFT code (264 atoms): 22 s on one H200.", "HSE06 single point with a search for lower states in our DFT code (264 atoms): 29 s on one H200.", "HSE06 relaxation in our DFT code, 7 runs (264 to 528 atoms): 13 to 61 s each on one H100.", "HSE06 single point with a search for lower states in our DFT code, 6 runs (264 atoms): 31 to 96 s each on one H100.", "HISS single point with a search for lower states in our DFT code, 3 runs (264 atoms): 43 to 53 s each on one H100.", "HISS single point with a search for lower states in our DFT code (264 atoms): 62 s on one H200.", "TASK single point with a search for lower states in our DFT code, 3 runs (264 atoms): 13 to 18 s each on one H100.", "TASK single point with a search for lower states in our DFT code (264 atoms): 92 s on 16 vCPUs (AMD EPYC).", "HSE06 relaxation in our DFT code (528 atoms): 490 s on 60 vCPUs (Intel Xeon)."]}